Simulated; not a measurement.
{"title": "Bi(CH₃)₃(g) → Bi(CH₃)₂* + CH₃*, at two bonded surface atoms (bare Al and bare As) on AlAs(110)", "sort": "dissociative adsorption", "process": "epitaxy on AlAs from the vapour, or its doping, pretreatment or contamination", "equation": "Bi(CH₃)₃(g) → Bi(CH₃)₂* + CH₃*", "surface": "AlAs(110): unreconstructed, and the face of cleavage rather than the usual one of growth. It is clean. The site is two bonded surface atoms (Al and As), which are bare. In the equation, * marks a group on the surface.", "molecules": ["trimethylbismuth"], "series": [{"series": "dissociative adsorption, as the reaction changes (crystal: AlAs; face: (110); cover of the other sites: none; at two bonded surface atoms (bare Al and bare As))", "what_changes": "the reaction", "here": "Bi(CH₃)₃(g) → Bi(CH₃)₂* + CH₃*"}, {"series": "dissociative adsorption, as the crystal changes (reaction: Bi(CH₃)₃(g) → Bi(CH₃)₂* + CH₃*; face: (110); cover of the other sites: none; site: two bonded surface atoms)", "what_changes": "the crystal", "here": "AlAs, at two bonded surface atoms (bare Al and bare As)"}], "method": {"slab": "The slab has 5 atomic layers, and was built at the bulk's r²SCAN+rVV10 lattice constants. Its lowest layer is held, as is the underside's ending of H. The top's reconstruction and cover were chosen, and weren't tested against others. For this record DFT relaxed all but the 24 held atoms of the slab's 72 (Al₃₀As₃₀H₁₂), in a periodic cell of 12.02 by 11.33 Å at 90° (1.36 nm²) that is 27.5 Å high. Any DFT that went into making the slab beforehand, as for its lattice constants, was done in our DFT code, another plane-wave PAW code.", "dft": "Plane-wave PAW DFT in VASP 6.6.1, with a cutoff of 500 eV, a 2×2 mesh of k-points shifted from Γ by 0.5 and 0.5 of a step, Gaussian smearing of 0.02 eV and a dipole correction. Each gas is one molecule in a box, at the same cutoff. The PAW datasets are VASP's Al, As_d, Bi_d_GW, C_GW_new and H_GW, whose projectors are applied in real space on slabs. Structures were converged on r²SCAN+rVV10's own forces, to 0.03 eV/Å unless a doubt says otherwise, by our optimiser, in which a learned potential only chooses the next point. Each energy is then a single point from a fresh start, with its total moment held at a whole number. Where a closed shell on a slab had orbitals that polarise easily, or a narrow gap, a start with opposed moments was tried too, and a triplet if that won, if the gap was narrow or, in r²SCAN+rVV10, if one atom had filled and empty levels close together. A molecule with a small gap was tried at other total moments. Other methods began from r²SCAN+rVV10's moments, and on a slab kept an open shell's total. The lowest state is given, and that search can miss a lower one. The values in HSE06-D3(BJ), rev-vdW-DF2 and RPBE are such single points on r²SCAN+rVV10's structures, and not those methods' own minima or saddles. RPBE has no dispersion term, so can put a state that dispersion binds, as it does a large adsorbed molecule, far too high. Short launches in RPBE start each run, seed its spins, and print the charges of r²SCAN+rVV10's orbitals, which they then hold still. Their energies and forces, of which VASP can warn, aren't used.", "search": "Paths were searched with the potential PET-MAD (PET-MAD-S 1.6, learned from r²SCAN without spin), with D3(BJ) added. From 2 choices of reacting atoms it relaxed 108 poses with the bonds half made, tried to climb from 19 of them to saddles, and drove the bonds from 10 other starts, and found 16 paths, repeats included. The choices were of these sorts: Bi(CH₃)₂ goes to the Al atom and CH₃ to the As atom; Bi(CH₃)₂ goes to the As atom and CH₃ to the Al atom. One of the lowest paths was then tried in DFT. Each saddle has a negative curvature in DFT, and was followed down on both sides. A lower path, or another reaction altogether, may exist. Any barrier between the gas and the path's start wasn't searched for in DFT.", "zero_point_terms": "They are harmonic, from the vibrations of 19 atoms at and around the reacting bonds, with all the others held. Each is for r²SCAN+rVV10's own states, and needn't suit a method whose value is between others. DFT's are from central differences of 0.03 Å, which soften the turning of an X–H, so that a free H₂'s or HF's reads up to about 200i cm⁻¹. "}, "known_errors": ["This sort of step missed our check against measurements. Against 3 measured activation energies of hydrides' and HCl's sticking on Si(001) and Ge(001), with zero-point terms added and the lowest of our mechanisms for each, r²SCAN+rVV10 was off by 0.33 eV on average (98% of their mean size), and too low in each. On the same structures the error was 0.26 eV (77%) in HSE06-D3(BJ), 0.21 eV (62%) in rev-vdW-DF2, 0.19 eV (57%) in RPBE. An apparent activation energy of sticking is only a rough measure of the saddle's energy from the gas. These checks, and any counts of repeated searches, are from calculations in our DFT code, another code. On our DFT code's structures for 81 cases, VASP's barriers and energies differed from that code's by a mean 0.016 eV in r²SCAN+rVV10 (1.4% of their mean size), by 0.009 eV or less in HSE06-D3(BJ) and RPBE (under 1%), and by 0.031 eV in rev-vdW-DF2 (3%). In the 38 quickest of 64 cases that were repeated whole, r²SCAN+rVV10's values differed by a median 0.013 eV (1%). But three of those searches ended with another path or site, and had values up to fourfold, or 1.5 eV, apart.", "In 94 random steps of this kind, a second search with two to four times the tries found a path more than 0.1 eV lower, or one with no barrier, in 6, where barriers averaged 1.0 eV. Six slower ones hadn't ended, and neither search can find a mechanism that wasn't among its routes.", "In our DFT code, a finer k-mesh moved barriers and reaction energies by under 0.01 eV on average (under 1%), and by 0.17 eV at most.", "Energies are electronic ones, extrapolated to no smearing, with no zero-point, thermal or entropy terms and no spin–orbit coupling. They hold for this slab and coverage, and the slab's size wasn't varied for this case."], "doubts": ["Some of these results are doubtful; see the notes after them."], "reacting_bonds": {"site_and_mechanism": "Bi(CH₃)₂ goes to the As atom and CH₃ to the Al atom", "bonds_to_form": ["Bi73–As4", "C74–Al8"], "bonds_to_break": ["Bi73–C74"]}, "outcome": "One saddle was found on the path.", "values": [{"quantity": "barrier", "definition": "The energy of the saddle less that of the adsorbed complex. The path itself starts 0.55 eV above the latter, and no barrier between those two was calculated.", "eV": {"r²SCAN+rVV10": 0.92, "HSE06-D3(BJ)": 1.02, "rev-vdW-DF2": 0.87, "RPBE": 0.91}, "agreement": "The slab's 3 methods with dispersion span 0.15 eV, or 16% of r²SCAN+rVV10's value.", "zero_point_term_to_add_eV": {"r²SCAN+rVV10": -0.05}}, {"quantity": "saddle's energy from the gas", "definition": "The energy of the saddle less that of the reactants apart. It's negative where the saddle lies below the gas's level.", "eV": {"r²SCAN+rVV10": -0.08, "HSE06-D3(BJ)": -0.25, "rev-vdW-DF2": 0.02, "RPBE": 0.82}, "agreement": "The slab's 3 methods with dispersion lie on both sides of zero, and span 0.27 eV. RPBE, without dispersion, has the opposite sign to r²SCAN+rVV10.", "zero_point_term_to_add_eV": {"r²SCAN+rVV10": -0.01}}, {"quantity": "reverse barrier", "definition": "The energy of the saddle less that of the path's end.", "eV": {"r²SCAN+rVV10": 1.77, "HSE06-D3(BJ)": 1.95, "rev-vdW-DF2": 1.71, "RPBE": 1.52}, "agreement": "The slab's 3 methods with dispersion span 0.24 eV, or 14% of r²SCAN+rVV10's value.", "zero_point_term_to_add_eV": {"r²SCAN+rVV10": -0.01}}, {"quantity": "adsorption energy", "definition": "The energy of the adsorbed complex less that of the reactants apart. It's negative where the gas binds, before it reacts. Only places near the reacting sites were searched.", "eV": {"r²SCAN+rVV10": -1.0, "HSE06-D3(BJ)": -1.27, "rev-vdW-DF2": -0.85, "RPBE": -0.09}, "agreement": "The slab's 3 methods with dispersion agree on the sign, and span 0.42 eV, or 42% of r²SCAN+rVV10's value. RPBE, without dispersion, has the same sign as r²SCAN+rVV10.", "zero_point_term_to_add_eV": {"r²SCAN+rVV10": 0.04}}, {"quantity": "reaction energy", "definition": "The energy of the path's end less that of the reactants apart. It's negative where the step releases energy. The product is the minimum in which this path ends, and may not be the lowest.", "eV": {"r²SCAN+rVV10": -1.85, "HSE06-D3(BJ)": -2.2, "rev-vdW-DF2": -1.69, "RPBE": -0.7}, "agreement": "The slab's 3 methods with dispersion agree on the sign, and span 0.51 eV, or 28% of r²SCAN+rVV10's value. RPBE, without dispersion, has the same sign as r²SCAN+rVV10.", "zero_point_term_to_add_eV": {"r²SCAN+rVV10": 0.0}}], "rate_constants": {"about": "log₁₀ of rates in s⁻¹ over one saddle at one site, by harmonic transition-state theory. Each takes its method's energies, and r²SCAN+rVV10's quantum vibrations of the atoms that the zero-point terms cover, with those under 50 cm⁻¹ raised to that. The spread is that of the methods with dispersion. It isn't the whole error, since tunnelling, other paths, anharmonic motion and the other atoms' entropy are left out. None is given where a barrier is too low for the theory, or from a molecule that the method binds by under 3kT. They haven't been checked against measurements, and aren't rates of growth or etching.", "tables": [{"of": "From the gas over the saddle. It's for a free site and an ideal gas at 1 Torr, and holds while adsorbed molecules mostly desorb again. None is given where they would mostly fill the site.", "rates": [{"celsius": 400, "log10_per_second": {"r²SCAN+rVV10": 0.7, "HSE06-D3(BJ)": 2.0, "rev-vdW-DF2": 0.0, "RPBE": -6.0}, "spread_in_decades": 2.0}, {"celsius": 550, "log10_per_second": {"r²SCAN+rVV10": 0.8, "HSE06-D3(BJ)": 1.8, "rev-vdW-DF2": 0.2, "RPBE": -4.7}, "spread_in_decades": 1.6}, {"celsius": 700, "log10_per_second": {"r²SCAN+rVV10": 0.8, "HSE06-D3(BJ)": 1.7, "rev-vdW-DF2": 0.3, "RPBE": -3.8}, "spread_in_decades": 1.4}]}, {"of": "From the adsorbed complex over the saddle. The molecule can desorb instead, so this doesn't rank gases by how readily they react.", "rates": [{"celsius": 400, "log10_per_second": {"r²SCAN+rVV10": 5.6, "HSE06-D3(BJ)": 4.8, "rev-vdW-DF2": 5.9, "RPBE": null}, "spread_in_decades": 1.1}, {"celsius": 550, "log10_per_second": {"r²SCAN+rVV10": 6.8, "HSE06-D3(BJ)": 6.1, "rev-vdW-DF2": 7.1, "RPBE": null}, "spread_in_decades": 1.0}, {"celsius": 700, "log10_per_second": {"r²SCAN+rVV10": 7.6, "HSE06-D3(BJ)": 7.1, "rev-vdW-DF2": 7.9, "RPBE": null}, "spread_in_decades": 0.8}]}, {"of": "Backwards from the path's end over the saddle.", "rates": [{"celsius": 400, "log10_per_second": {"r²SCAN+rVV10": -1.0, "HSE06-D3(BJ)": -2.3, "rev-vdW-DF2": -0.5, "RPBE": 0.9}, "spread_in_decades": 1.8}, {"celsius": 550, "log10_per_second": {"r²SCAN+rVV10": 1.4, "HSE06-D3(BJ)": 0.3, "rev-vdW-DF2": 1.8, "RPBE": 3.0}, "spread_in_decades": 1.5}, {"celsius": 700, "log10_per_second": {"r²SCAN+rVV10": 3.1, "HSE06-D3(BJ)": 2.1, "rev-vdW-DF2": 3.4, "RPBE": 4.4}, "spread_in_decades": 1.3}]}]}, "notes": ["Where two minima follow each other on the path, the saddle between them wasn't located. They can differ in conformation or in bonding.", "HSE06-D3(BJ)'s exact exchange is on VASP's coarser grid (PRECFOCK = Fast). "], "states": {"about": "All of these are r²SCAN+rVV10's, unless a key names another method. An atom's number is its place in the cell, and a bonded neighbour is any atom within about 1.3 times the sum of the covalent radii, which at a saddle can be a mere contact. Energies count from the surface before the step, with any arriving gas far away. An imaginary wavenumber is from DFT's curvature along a direction that the optimiser's model gave, so its size is roughly a lower limit. A slab's gap and edges are those of the whole thin slab at its k-points, surface states and underside included, so they aren't the material's own. Those points omit Γ, so they can overstate even the slab's gap, and serve only to compare states. Where a molecule has no bound empty level, its LUMO is a state of its box. The dipole is the whole cell's, and is positive where its positive end is on top. Bader's charges are from VASP's smooth valence density, in basins that critic2 found, and in tests lay up to 0.23 e from those of our DFT code (about 6% of Si's, and 10% of H's). ", "in_order": [{"state": "the surface before the step", "is": "a minimum", "bonded_neighbours_Å": {"As4": "Al7 2.41, Al8 2.41, Al16 2.46", "Al8": "As5 2.41, As20 2.41, As4 2.41"}, "bader_charges_e": {"As4": -1.83, "Al8": 1.88}, "gap_eV": {"r²SCAN+rVV10": 1.85, "HSE06-D3(BJ)": 2.2}, "band_edges_from_the_vacuum_eV": {"r²SCAN+rVV10": {"highest_filled": -5.82, "lowest_empty": -3.97}, "HSE06-D3(BJ)": {"highest_filled": -6.0, "lowest_empty": -3.81}}, "dipole_e_Å": 0.06}, {"state": "the arriving gas", "is": "a molecule of BiC₃H₉", "lengths_Å": {"Bi73–C74": 2.26}, "bonded_neighbours_Å": {"Bi73": "C74 2.26, C82 2.26, C78 2.27", "C74": "H76 1.09, H77 1.09, H75 1.09, Bi73 2.26"}, "bader_charges_e": {"Bi73": 0.94, "C74": -0.28}, "homo_lumo_gap_eV": {"r²SCAN+rVV10": 5.46, "HSE06-D3(BJ)": 5.71}}, {"state": "the adsorbed complex", "is": "a minimum off the path, the lowest that was found with the gas whole, which may lie at another site", "energy_eV": -1.0, "lengths_Å": {"Bi73–C74": 2.25, "Bi73–Al8": 2.88, "Bi73–As4": 3.78}, "bonded_neighbours_Å": {"As4": "Al7 2.40, Al16 2.44, Al8 2.45", "Al8": "As20 2.43, As5 2.44, As4 2.45, Bi73 2.88", "Bi73": "C78 2.25, C82 2.25, C74 2.25, Al8 2.88", "C74": "H77 1.09, H75 1.09, H76 1.09, Bi73 2.25"}, "bader_charges_e": {"As4": -1.84, "Al8": 1.89, "Bi73": 0.79, "C74": -0.31, "sum over the atoms from the gas": 0.05}, "gap_eV": {"r²SCAN+rVV10": 1.89, "HSE06-D3(BJ)": 2.25}, "dipole_e_Å": 0.52, "other_bonds_since_the_reactants": "Al8–Bi73 formed"}, {"state": "the path's start", "is": "a minimum", "energy_eV": -0.45, "lengths_Å": {"Bi73–As4": 3.82, "C74–Al8": 2.63, "Bi73–C74": 2.29}}, {"state": "intermediate 1", "is": "a minimum", "energy_eV": -0.44, "lengths_Å": {"Bi73–As4": 3.69, "C74–Al8": 2.47, "Bi73–C74": 2.32}}, {"state": "the saddle", "is": "a saddle", "energy_eV": -0.08, "lengths_Å": {"Bi73–As4": 3.24, "C74–Al8": 2.02, "Bi73–C74": 2.97}, "angles_deg": {"C74–Bi73–As4": 70, "Bi73–C74–Al8": 79}, "bonded_neighbours_Å": {"As4": "Al7 2.39, Al16 2.42, Al8 2.46, Bi73 3.24", "Al8": "C74 2.02, As20 2.46, As4 2.46, As5 2.46", "Bi73": "C82 2.26, C78 2.28, As4 3.24, As5 3.41", "C74": "H77 1.09, H76 1.10, H75 1.10, Al8 2.02"}, "bader_charges_e": {"As4": -1.85, "Al8": 2.08, "Bi73": 1.12, "C74": -0.78, "sum over the atoms from the gas": -0.14}, "gap_eV": {"r²SCAN+rVV10": 1.2, "HSE06-D3(BJ)": 1.55}, "dipole_e_Å": 0.75, "other_bonds_since_the_reactants": "As5–Bi73 formed"}, {"state": "the path's end", "is": "a minimum", "energy_eV": -1.85, "lengths_Å": {"Bi73–As4": 2.73, "C74–Al8": 1.96, "Bi73–C74": 5.15}, "bonded_neighbours_Å": {"As4": "Al7 2.42, Al16 2.46, Al8 2.58, Bi73 2.73", "Al8": "C74 1.96, As5 2.46, As20 2.50, As4 2.58", "Bi73": "C82 2.26, C78 2.27, As4 2.73, Al1 3.47", "C74": "H76 1.09, H75 1.10, H77 1.10, Al8 1.96"}, "bader_charges_e": {"As4": -1.58, "Al8": 2.08, "Bi73": 0.81, "C74": -0.72, "sum over the atoms from the gas": -0.45}, "gap_eV": {"r²SCAN+rVV10": 1.9, "HSE06-D3(BJ)": 2.27}, "dipole_e_Å": 0.42, "other_bonds_since_the_reactants": "Al1–Bi73 formed"}]}, "structures": {"about": "Positions in Å of the reacting groups and the atoms that hold them, with the vacuum along +z. The slab is periodic in its plane, so two bonded atoms may be printed a cell apart. The minima and saddles are r²SCAN+rVV10's.", "the path's start": "Al1 -0.01 -0.48 14.83; As4 2.00 4.00 15.49; As5 6.01 3.99 15.49; Al7 0.00 5.17 14.83; Al8 4.01 5.27 14.99; Al16 2.01 2.78 13.36; As20 4.01 7.01 13.29; Bi73 3.70 5.04 18.75; C74 4.00 6.70 17.20; H75 4.96 6.62 16.66; H76 3.13 6.79 16.53; H77 4.04 7.66 17.72; C78 4.67 6.31 20.36; H79 4.52 5.83 21.33; H80 5.73 6.40 20.16; H81 4.20 7.29 20.36; C82 1.63 5.82 19.23; H83 1.63 6.91 19.11; H84 0.90 5.36 18.56; H85 1.39 5.57 20.27", "the saddle": "Al1 -0.01 -0.49 14.81; As4 2.01 4.06 15.37; As5 6.00 4.03 15.43; Al7 -0.03 5.19 14.84; Al8 4.02 5.47 15.24; Al16 2.01 2.75 13.33; As20 4.01 7.01 13.32; Bi73 3.82 3.82 18.05; C74 3.98 6.57 16.94; H75 4.79 7.26 16.64; H76 3.02 7.11 16.87; H77 4.17 6.40 17.99; C78 5.40 4.78 19.39; H79 5.79 3.98 20.02; H80 6.21 5.18 18.78; H81 4.96 5.57 20.01; C82 2.09 4.78 19.15; H83 2.06 5.85 18.96; H84 1.16 4.32 18.81; H85 2.24 4.60 20.22", "the path's end": "Al1 0.03 -0.40 14.89; As4 1.99 4.16 15.21; As5 6.01 3.96 15.53; Al7 -0.15 5.21 14.79; Al8 4.15 5.56 15.44; Al16 2.00 2.74 13.20; As20 4.00 6.94 13.37; Bi73 1.27 2.14 16.90; C74 3.93 6.55 17.11; H75 4.73 7.27 17.25; H76 2.98 7.09 17.15; H77 3.95 5.85 17.97; C78 3.40 1.65 17.53; H79 3.40 0.68 18.03; H80 4.04 1.63 16.65; H81 3.75 2.44 18.20; C82 0.88 3.50 18.67; H83 1.74 4.17 18.78; H84 -0.03 4.06 18.49; H85 0.77 2.87 19.56"}, "notes_on_the_results": {"doubts": ["The path's start lies 0.55 eV above the adsorbed complex. No path up to it was converged, so a higher saddle may lie there. Or a much easier way may start from that complex."]}, "run_times": ["relaxations with the learned potential PET-MAD and D3(BJ) (72 atoms): 24 s on 8 vCPUs (AMD EPYC).", "search for the step's paths with the learned potential PET-MAD and D3(BJ) (85 atoms): 3,109 s on 16 vCPUs (AMD EPYC).", "r²SCAN+rVV10 relaxation in VASP, with the learned potential PET-MAD choosing the steps, 3 runs (72 to 85 atoms): 697 to 2,757 s each on 32 vCPUs (AMD EPYC, Intel Xeon).", "r²SCAN+rVV10 single point in VASP, after a rough start in RPBE, 7 runs (72 to 85 atoms): 392 to 2,422 s each on 32 vCPUs (AMD EPYC, Intel Xeon).", "r²SCAN+rVV10 relaxation of a molecule in VASP, with the learned potential PET-MAD choosing the steps (13 atoms): 245 s on 8 vCPUs (AMD EPYC).", "r²SCAN+rVV10 single point of a molecule in VASP, after a rough start in RPBE (13 atoms): 203 s on 8 vCPUs (AMD EPYC).", "r²SCAN+rVV10 search for saddles and their ends in VASP, with the learned potential PET-MAD choosing the steps (85 atoms): 9,851 s on 32 vCPUs (AMD EPYC).", "rev-vdW-DF2 single point of a molecule in VASP, after a rough start in RPBE (13 atoms): 67 s on 8 vCPUs (Intel Xeon).", "RPBE single point of a molecule in VASP, after a rough start in RPBE (13 atoms): 38 s on 8 vCPUs (Intel Xeon).", "HSE06-D3(BJ) single point of a molecule in VASP, after a rough start in RPBE (13 atoms): 66 s on 8 vCPUs (Intel Xeon).", "rev-vdW-DF2 single point in VASP, after a rough start in RPBE, 4 runs (72 to 85 atoms): 645 to 714 s each on 32 vCPUs (AMD EPYC, Intel Xeon).", "RPBE single point in VASP, after a rough start in RPBE, 4 runs (72 to 85 atoms): 472 to 624 s each on 32 vCPUs (AMD EPYC, Intel Xeon).", "HSE06-D3(BJ) single point in VASP, after a rough start in RPBE, 4 runs (72 to 85 atoms): 3,491 to 13,972 s each on 32 vCPUs (AMD EPYC).", "r²SCAN+rVV10 force constants by finite differences in VASP, 4 runs (72 to 85 atoms): 4,753 to 40,007 s each on 32 vCPUs (AMD EPYC, Intel Xeon).", "r²SCAN+rVV10 force constants by finite differences in VASP (13 atoms): 4,129 s on 8 vCPUs (AMD EPYC)."]}